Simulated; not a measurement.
{"formula": "CsAuBr3", "space_group": "I4/mmm", "property": "electronic permittivity and Born charges", "method": {"name": "HSE06 perturbation theory, with the ions held, on the structure from r²SCAN+rVV10", "program": "dft", "known_error": "In our tests of HSE06 on 19 crystals without moments, the electronic permittivity was typically 2% from the measured one, and at worst 35% too low."}, "notes": ["The indices and the reflectance, at normal incidence, hold well below the gap and above the vibrations, and the polarisability is by Clausius and Mossotti's relation. A single permittivity is a mean over directions, and the single index and the reflectance follow from the mean electronic permittivity. The principal indices are listed lowest first, and the birefringence is their spread.", "Tensors have x along a and y in the plane of a and b, and a Born tensor is that of the atom at its site's listed position, with a row for each direction of the field. An element's sites are numbered in the structure's order.", "The structure's stability wasn't tested in HSE06.", "The values leave out spin–orbit coupling."], "caution": "Some of these results are doubtful; see the notes after them.", "values": {"electronic_permittivity": 8.84, "refractive_index": 2.97, "principal_refractive_indices": [1.976, 3.363, 3.363], "birefringence": 1.387, "reflectance_below_the_gap": 0.247, "electronic_polarisability_Å3_per_formula_unit": 28.7, "electronic_permittivity_tensor": [[11.3, 0, 0], [0, 11.3, 0], [0, 0, 3.91]], "born_charges_e": [{"site": "Cs", "mean": 1.38, "tensor": [[1.39, 0, 0], [0, 1.39, 0], [0, 0, 1.37]]}, {"site": "Au1", "mean": -0.36, "tensor": [[-1.43, 0, 0], [0, -1.43, 0], [0, 0, 1.79]]}, {"site": "Au2", "mean": 2.06, "tensor": [[2.72, 0, 0], [0, 2.72, 0], [0, 0, 0.73]]}, {"site": "Br1", "mean": -1.28, "tensor": [[-1.15, 0, 0], [0, -1.15, 0], [0, 0, -1.54]]}, {"site": "Br2", "mean": -0.48, "tensor": [[-0.44, -0.55, 0], [-0.55, -0.44, 0], [0, 0, -0.55]]}]}, "structure": {"cell": {"a": 7.677, "c": 11.26}, "sites": [["Cs", "4d", 0, 0.5, 0.25], ["Au", "2a", 0, 0, 0], ["Au", "2b", 0, 0, 0.5], ["Br", "4e", 0, 0, 0.2174], ["Br", "8h", 0.2704, 0.2704, 0]], "relaxed_in": "r²SCAN+rVV10", "starting_structure": "a calculated one from the Materials Project"}, "ground_state": {"method": "r²SCAN+rVV10", "program": "dft", "energy_above_hull_meV_per_atom": 0, "magnetic_order": "none"}, "notes_on_the_results": {"notes": ["The DFT code puts the error of ε∞ from its k-points at 0.34, or 3.8% of its mean, which is within the 5% that we allow.", "Where the gap without exact exchange is narrow or closed, as it is here, HSE06's electronic permittivity can be far off.", "The remaining notes are on the crystal's structure and ground state.", "In r²SCAN+rVV10, a gap as narrow as this crystal's is often half the real one, or less."]}, "run_times": {"this_property": ["HSE06 single point (10 atoms, 3×3×3 k-mesh): 13 s on 16 vCPUs (AMD EPYC).", "HSE06 DFPT permittivity and Born charges with their ground state (10 atoms, 3×3×3 k-mesh, 8×8×8 non-uniform k-mesh for the field's response in a reduced basis, 2×2×2 k-mesh for the exact exchange in that response): 12 min on 32 vCPUs (AMD EPYC).", "Together these used 6.6 vCPU-hours."]}}